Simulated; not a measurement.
{"formula": "ZrSiTe", "space_group": "P4/nmm", "property": "band gap", "method": {"name": "HSE06, without phonons or spin–orbit coupling, but for the values that name the coupling", "program": "dft", "known_error": "In our tests HSE06 closed several narrow gaps, of up to 0.3 eV, and an optical one of 0.75 eV. A zero can also be false where the real crystal has a lower symmetry."}, "notes": ["The calculation keeps the crystal's symmetry, so it could miss a gap that needs orbitals or charges to order, or atoms to pair."], "values": {"band_gap_eV": 0.0, "band_gap_with_spin_orbit_eV": 0.0}, "structure": {"origin_choice": 2, "cell": {"a": 3.683, "c": 9.877}, "sites": [["Zr", "2c", 0.25, 0.25, 0.2156], ["Si", "2a", 0.75, 0.25, 0], ["Te", "2c", 0.25, 0.25, 0.6485]], "relaxed_in": "r²SCAN+rVV10", "starting_structure": "a measured one from the Crystallography Open Database"}, "ground_state": {"method": "r²SCAN+rVV10", "program": "dft", "energy_above_hull_meV_per_atom": 0, "band_gap_eV": 0.0, "band_gap_with_spin_orbit_eV": 0.0, "magnetic_order": "none"}, "notes_on_the_results": {"notes": ["The valence and conduction bands overlap, by at least 0.68 eV.", "When HSE06 is made self-consistent with spin–orbit coupling, any gap is still under 0.05 eV."]}, "run_times": {"this_property": ["HSE06 single point with band energies (6 atoms, 150 k-points, bands at 8 k-points): 1.7 min on 16 vCPUs (Intel Xeon).", "HSE06+SOC single point with band energies (6 atoms, 150 k-points, bands at 3 k-points): 2.8 min on 16 vCPUs (AMD EPYC).", "Together these used 71 vCPU-minutes."]}}